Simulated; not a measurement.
{"material": "amorphous SiO₂/largely crystalline HfO₂ with an oxide layer of 50% Na and 50% Tc, at 10.9×10¹⁴ cations/cm²", "family": "thinner and thicker dipole layers between amorphous silica and largely crystalline hafnia", "design": {"dopant": "Na", "codopant": "Tc", "share": 50, "cations": 12}, "added_cations_1e14_per_cm2": {"Na": 5.44, "Tc": 5.44}, "method": "Learned potentials made this structure. NEP89 quenched the two films, and PET-MAD relaxed them, and then, with every mass set to 25 u, melted the middle of the stack at 5000 K, held it at 3200 K for 4.5 ps, cooled it to 1400 K in 9 ps and then to 100 K, and relaxed it. r²SCAN at 500 eV (PAW, Γ point, dipole correction) then relaxed it for up to 12 steps, towards 0.12 eV/Å. Atoms tagged 0 stayed where the potentials put them, and those tagged 2 moved as one body. The undoped stacks' and crystalline oxides' values were calculated beforehand in the DFT code, with the same PAW files. A threshold shift is the vacuum step of a blank, which is the same stack with a layer of HfO₂, less this stack's. In trials with Tc alone, at eight cations a cell, no chain of bonds joined the silica to the hafnia in 8 of 11 cells. The shift of such a cell is that of two separate faces with the oxide between them, and not of a bonded gate stack. The blank's layer has as many cations as this one. What HSE06 adds to the blank is taken from a blank with eight. No cell was tested for whether bonds still join the silica to the hafnia.", "check_against_measurements": "At this dose the method failed its check. With La, Al and Y, mean shifts from the blank were 0.37 V off, where predicting no shift gives 0.29, though the three came out in the measured order. From the stack with no layer, which wasn't the check's zero, they were 0.20 V off. The measured values were interpolated or scaled from other doses, and the other elements and quantities are unchecked at this one. No measured shift was compared for Na. No measured shift was compared for Tc.", "limits": "There is no silicon channel, gate metal or fixed charge, and the layer was put at the interface by hand. The potentials have no explicit long-range electrostatics. PET-MAD's energies favour large dipoles more than r²SCAN's do, so it probably exaggerates differences between layers. The slab's free faces can set its gap. The melt's height is fixed by an assumed volume for each oxide, which the added thickness mostly repeats.", "note": "This is one small glass. Its step scatters from glass to glass by 0.6 to 1.2 V, depending on the layer, so only the mean of many is a prediction. A state's shares are as the DFT code divides it among the atoms, and another division would give other shares.", "zero_of_the_shifts": "The blank only adds HfO₂ to HfO₂, which should shift nothing, yet its vacuum step lies 0.41 ± 0.05 V from that of the stack with no layer, for an unknown cause. So the zero of these shifts is unsure by about that much, and those from the blank were mostly more negative than the measured ones.", "left_out_of_the_mean_because": "the gap was under 0.2 eV", "r2SCAN": {"vacuum_step_hafnia_less_silica_eV": 1.581, "slab_gap_eV": 0.043, "highest_filled_state_shares": {"Si": 0.0, "O": 0.94, "Hf": 0.05, "Tc": 0.0, "Na": 0.01}, "lowest_empty_state_shares": {"Si": 0.01, "O": 0.46, "Hf": 0.0, "Tc": 0.52, "Na": 0.02}, "threshold_shift_V": -3.097, "largest_force_left_eV_per_angstrom": 0.351, "dopants": {"Na": {"effective_coordination_number": 4.1, "oxygen_bond_angstrom": 2.345, "share_of_its_oxygens_on_Si": 0.38, "share_of_its_oxygens_on_Hf": 0.27}, "Tc": {"effective_coordination_number": 3.95, "oxygen_bond_angstrom": 1.721, "share_of_its_oxygens_on_Si": 0.08, "share_of_its_oxygens_on_Hf": 0.28}}, "Si_O_Si_bridges": 47, "oxygens_on_one_Si": 3, "O_O_bonds": 0}, "structure_from_the_learned_potentials": {"cell_angstrom": [10.5, 10.5, 32.0], "elements": "Si Si O O O Si O Si Si O O Si O O Si O O O O O O Si O O Si Si Si Si O O O Si O O O O Si O Si O O O O O Si O O O Si O O Si O Si O O Si O O O Si O Si O O O O O Si O Si O Hf O Hf O O O O O O O O O Hf Hf Hf Hf O O O O O O O Hf Hf Hf O O O O O Hf Hf O O O O Hf O Hf O O O Hf O Hf Hf O Hf O O Hf O O O O Hf Hf Hf O Hf O O O O O Hf O Hf O O O O O O O O Tc O Tc O Tc O Na O Na O O O O O O Na O Na Na O O O O O O Tc O O Tc Na Tc", "tags": "110100111011100001001011010000100110001000000011011111000101111100111011111111111121212121222112112221222221222212122122121212212121112121111222111111111111111111111111111111111111", "positions_angstrom": [[8.972, 5.785, 11.939], [5.747, 7.511, 9.426], [6.332, 1.3, 5.104], [1.896, 4.264, 12.637], [5.314, 8.679, 8.311], [4.929, 1.329, 5.958], [4.994, 10.046, 14.753], [7.691, 3.594, 10.389], [1.5, 8.118, 10.671], [9.841, 3.925, 6.831], [2.763, 1.839, 11.109], [7.529, 8.565, 11.871], [0.371, 2.878, 11.421], [1.359, 10.039, 5.35], [8.41, 9.022, 7.298], [3.289, 8.158, 5.531], [5.456, 6.79, 6.327], [7.818, 5.026, 11.131], [3.045, 9.826, 7.543], [9.927, 9.384, 6.869], [4.594, 6.525, 9.981], [8.284, 3.799, 7.292], [2.281, 9.578, 10.729], [1.276, 7.772, 12.264], [10.483, 0.13, 5.996], [0.37, 4.356, 12.121], [7.74, 1.018, 5.878], [6.879, 6.454, 7.022], [4.402, 2.863, 6.038], [0.426, 1.409, 6.866], [10.254, 0.557, 9.808], [3.821, 6.833, 6.31], [3.861, 0.31, 5.267], [6.032, 1.526, 13.157], [10.379, 5.576, 11.092], [8.003, 7.577, 6.693], [0.567, 2.962, 7.257], [3.082, 6.84, 7.788], [10.244, 2.168, 10.093], [7.867, 2.301, 6.865], [8.279, 9.181, 8.89], [9.19, 0.723, 5.124], [6.716, 6.516, 8.641], [3.444, 5.372, 5.683], [4.472, 10.071, 8.317], [1.948, 3.514, 6.683], [8.11, 7.975, 17.72], [4.326, 0.279, 9.761], [2.856, 9.693, 5.913], [8.689, 2.348, 10.567], [6.253, 3.029, 10.908], [3.281, 5.839, 9.196], [6.456, 8.089, 10.754], [5.838, 3.063, 12.579], [8.104, 3.951, 8.884], [0.556, 2.949, 8.875], [3.469, 4.04, 6.633], [2.145, 6.828, 10.012], [7.447, 10.14, 6.66], [9.996, 9.224, 13.921], [5.506, 0.007, 13.25], [4.187, 10.4, 12.321], [2.901, 3.465, 11.568], [3.018, 4.456, 10.302], [3.98, 4.497, 8.138], [5.157, 0.792, 7.491], [4.251, 3.429, 12.448], [8.626, 9.618, 11.348], [3.305, 0.285, 11.035], [7.414, 4.981, 6.597], [9.463, 9.632, 9.963], [0.073, 8.463, 9.976], [9.258, 3.94, 21.619], [3.509, 10.402, 21.632], [7.6, 1.203, 22.703], [0.646, 4.699, 21.345], [9.446, 7.849, 23.288], [7.326, 4.877, 16.987], [7.889, 7.898, 21.241], [0.579, 7.614, 21.253], [7.852, 9.593, 15.487], [9.341, 5.364, 23.042], [2.38, 9.563, 26.888], [5.904, 5.342, 22.95], [2.377, 2.879, 25.362], [2.596, 3.906, 21.515], [5.877, 8.127, 25.368], [9.484, 9.053, 21.582], [4.128, 6.724, 24.882], [5.961, 0.162, 22.765], [9.379, 9.559, 26.892], [7.627, 9.246, 25.075], [2.377, 1.502, 26.835], [5.752, 9.403, 17.291], [2.42, 7.874, 23.213], [4.13, 0.213, 26.459], [2.363, 8.829, 21.365], [9.247, 1.049, 19.605], [2.378, 6.753, 26.837], [0.628, 9.246, 25.072], [0.631, 6.725, 24.881], [10.34, 2.113, 20.97], [0.628, 3.996, 25.069], [5.878, 2.879, 25.362], [7.629, 0.212, 26.461], [2.375, 4.311, 26.889], [7.626, 6.726, 24.881], [2.482, 5.324, 22.978], [4.127, 1.475, 24.878], [7.628, 5.462, 26.461], [0.63, 1.474, 24.876], [9.378, 2.878, 25.362], [8.112, 0.316, 17.982], [5.879, 4.307, 26.891], [5.871, 7.802, 23.246], [4.127, 5.463, 26.463], [7.629, 1.474, 24.878], [7.611, 6.616, 22.716], [0.629, 5.462, 26.46], [9.378, 6.749, 26.835], [0.409, 1.295, 22.793], [4.128, 3.997, 25.074], [4.112, 7.509, 13.711], [9.378, 8.128, 25.366], [4.188, 5.091, 21.108], [4.131, 9.249, 25.071], [9.378, 1.498, 26.831], [2.209, 3.421, 19.472], [2.379, 8.129, 25.365], [4.231, 6.566, 22.706], [0.629, 0.213, 26.458], [2.261, 2.424, 23.026], [5.932, 3.941, 21.526], [9.337, 2.694, 23.25], [5.877, 9.557, 26.896], [2.993, 5.348, 17.626], [9.379, 4.309, 26.889], [0.495, 1.118, 18.267], [4.31, 1.251, 22.747], [5.963, 2.693, 23.227], [0.642, 6.345, 22.785], [5.879, 1.497, 26.829], [7.629, 3.997, 25.072], [5.875, 6.748, 26.837], [3.05, 2.695, 16.847], [6.327, 2.304, 16.964], [2.537, 10.41, 17.186], [6.617, 9.361, 12.937], [5.948, 3.886, 19.208], [4.746, 8.201, 15.135], [2.104, 8.946, 19.258], [7.487, 9.418, 17.125], [0.247, 9.068, 17.02], [0.943, 8.379, 13.962], [10.17, 9.776, 19.653], [4.474, 0.906, 16.658], [8.549, 2.932, 18.599], [5.906, 9.072, 21.249], [0.616, 4.009, 17.199], [2.18, 9.409, 14.491], [7.662, 5.123, 21.151], [9.258, 0.078, 23.095], [6.174, 7.319, 15.354], [4.006, 7.694, 21.043], [7.779, 5.282, 14.824], [3.701, 7.837, 16.397], [3.748, 7.121, 18.847], [4.72, 2.628, 9.192], [8.342, 7.212, 12.407], [0.814, 7.02, 14.945], [7.612, 2.604, 21.189], [0.913, 10.119, 21.994], [4.275, 2.612, 21.293], [6.512, 4.217, 13.376], [2.194, 3.848, 17.773], [8.097, 0.084, 20.907], [9.611, 4.794, 13.15], [7.04, 3.503, 17.939], [4.92, 5.832, 12.32], [1.165, 9.973, 18.105]]}, "structure_after_r2SCAN": {"cell_angstrom": [10.5, 10.5, 32.0], "elements": "Si Si O O O Si O Si Si O O Si O O Si O O O O O O Si O O Si Si Si Si O O O Si O O O O Si O Si O O O O O Si O O O Si O O Si O Si O O Si O O O Si O Si O O O O O Si O Si O Hf O Hf O O O O O O O O O Hf Hf Hf Hf O O O O O O O Hf Hf Hf O O O O O Hf Hf O O O O Hf O Hf O O O Hf O Hf Hf O Hf O O Hf O O O O Hf Hf Hf O Hf O O O O O Hf O Hf O O O O O O O O Tc O Tc O Tc O Na O Na O O O O O O Na O Na Na O O O O O O Tc O O Tc Na Tc", "tags": "110100111011100001001011010000100110001000000011011111000101111100111011111111111121212121222112112221222221222212122122121212212121112121111222111111111111111111111111111111111111", "positions_angstrom": [[9.044, 5.694, 11.985], [5.764, 7.518, 9.446], [6.332, 1.3, 5.104], [1.965, 4.177, 12.665], [5.314, 8.679, 8.311], [4.929, 1.329, 5.958], [4.985, 9.961, 14.784], [7.719, 3.556, 10.393], [1.509, 8.134, 10.68], [9.841, 3.925, 6.831], [2.956, 1.847, 11.22], [7.584, 8.5, 11.889], [0.43, 2.771, 11.427], [1.359, 10.039, 5.35], [8.41, 9.022, 7.298], [3.289, 8.158, 5.531], [5.456, 6.79, 6.327], [7.871, 4.95, 11.188], [3.045, 9.826, 7.543], [9.927, 9.384, 6.869], [4.604, 6.557, 9.972], [8.284, 3.799, 7.292], [2.265, 9.615, 10.708], [1.239, 7.845, 12.279], [10.483, 0.13, 5.996], [0.454, 4.251, 12.115], [7.74, 1.018, 5.878], [6.879, 6.454, 7.022], [4.402, 2.863, 6.038], [0.426, 1.409, 6.866], [10.267, 0.525, 9.776], [3.821, 6.833, 6.31], [3.861, 0.31, 5.267], [6.008, 1.352, 13.082], [10.436, 5.472, 11.108], [8.003, 7.577, 6.693], [0.567, 2.962, 7.257], [3.082, 6.84, 7.788], [10.279, 2.127, 10.088], [7.867, 2.301, 6.865], [8.279, 9.181, 8.89], [9.19, 0.723, 5.124], [6.716, 6.516, 8.641], [3.444, 5.372, 5.683], [4.472, 10.071, 8.317], [1.948, 3.514, 6.683], [8.031, 7.663, 17.586], [4.34, 0.273, 9.758], [2.856, 9.693, 5.913], [8.728, 2.32, 10.538], [6.301, 2.95, 10.918], [3.31, 5.855, 9.229], [6.524, 8.093, 10.738], [5.953, 2.914, 12.599], [8.104, 3.951, 8.884], [0.556, 2.949, 8.875], [3.469, 4.04, 6.633], [2.154, 6.833, 10.035], [7.447, 10.14, 6.66], [9.948, 9.384, 13.876], [5.503, -0.166, 13.282], [4.221, 10.185, 12.299], [3.074, 3.494, 11.64], [3.097, 4.443, 10.338], [3.98, 4.497, 8.138], [5.157, 0.792, 7.491], [4.418, 3.514, 12.545], [8.664, 9.575, 11.357], [3.363, 0.25, 11.068], [7.414, 4.981, 6.597], [9.476, 9.601, 9.962], [0.089, 8.438, 9.944], [9.53, 3.475, 21.972], [3.736, 9.943, 22.014], [7.832, 0.722, 23.077], [0.904, 4.22, 21.671], [9.702, 7.37, 23.638], [7.476, 4.335, 17.077], [8.152, 7.382, 21.586], [0.814, 7.143, 21.598], [8.097, 9.798, 15.855], [9.605, 4.887, 23.388], [2.633, 9.091, 27.237], [6.144, 4.868, 23.285], [2.631, 2.407, 25.711], [2.85, 3.449, 21.858], [6.13, 7.656, 25.717], [9.714, 8.578, 21.966], [4.381, 6.253, 25.231], [6.186, -0.301, 23.167], [9.632, 9.087, 27.242], [7.881, 8.775, 25.424], [2.63, 1.031, 27.184], [5.677, 9.122, 17.106], [2.659, 7.398, 23.54], [4.383, -0.258, 26.809], [2.584, 8.378, 21.71], [9.261, 0.684, 20.052], [2.631, 6.282, 27.186], [0.881, 8.774, 25.421], [0.884, 6.254, 25.23], [10.561, 1.616, 21.289], [0.881, 3.525, 25.418], [6.131, 2.408, 25.711], [7.882, -0.26, 26.81], [2.629, 3.84, 27.238], [7.88, 6.255, 25.231], [2.734, 4.841, 23.317], [4.38, 1.004, 25.227], [7.882, 4.991, 26.81], [0.884, 1.003, 25.226], [9.632, 2.407, 25.711], [7.805, -0.237, 18.609], [6.133, 3.836, 27.24], [6.119, 7.322, 23.576], [4.381, 4.991, 26.812], [7.883, 1.003, 25.227], [7.862, 6.12, 23.072], [0.882, 4.99, 26.809], [9.632, 6.278, 27.184], [0.651, 0.826, 23.146], [4.382, 3.525, 25.423], [4.008, 7.584, 13.851], [9.632, 7.657, 25.715], [4.441, 4.621, 21.46], [4.384, 8.777, 25.42], [9.631, 1.027, 27.18], [2.49, 3.039, 19.72], [2.632, 7.658, 25.714], [4.469, 6.114, 23.038], [0.882, -0.258, 26.807], [2.511, 1.957, 23.347], [6.173, 3.482, 21.852], [9.574, 2.22, 23.581], [6.131, 9.085, 27.245], [3.002, 5.194, 18.009], [9.632, 3.838, 27.238], [0.175, 0.64, 18.431], [4.549, 0.802, 23.095], [6.246, 2.236, 23.531], [0.898, 5.883, 23.14], [6.132, 1.025, 27.178], [7.882, 3.525, 25.421], [6.129, 6.276, 27.186], [3.176, 2.637, 17.001], [6.304, 1.851, 17.298], [2.502, 10.28, 17.707], [6.675, 9.227, 13.003], [6.148, 3.6, 19.469], [4.709, 8.119, 15.32], [2.178, 8.594, 19.616], [7.436, 9.203, 17.291], [0.452, 8.56, 17.364], [0.819, 8.424, 13.981], [10.292, 9.403, 20.017], [4.359, 0.692, 16.966], [8.598, 2.433, 18.788], [6.185, 8.613, 21.613], [0.698, 3.711, 17.624], [2.054, 9.341, 14.669], [7.915, 4.614, 21.507], [9.508, -0.385, 23.466], [6.072, 7.1, 15.354], [4.216, 7.241, 21.353], [8.414, 4.088, 15.032], [3.616, 7.687, 16.518], [3.812, 6.943, 19.135], [4.702, 2.639, 9.254], [8.428, 7.148, 12.38], [0.493, 7.04, 14.872], [7.906, 2.066, 21.417], [1.135, 9.657, 22.328], [4.532, 2.137, 21.597], [6.804, 3.874, 13.485], [2.318, 3.633, 18.092], [8.262, -0.451, 21.338], [9.71, 4.672, 13.165], [7.119, 3.072, 18.164], [5.398, 5.656, 13.516], [1.134, 9.599, 18.5]]}, "run_times": ["melt and quench of 2 cells with the learned potential PET-MAD, 64 runs (180 atoms): 3,535 to 6,091 s each on 4 vCPUs (AMD EPYC).", "r²SCAN relaxation, 128 runs (180 atoms): 208 to 1,401 s each on 16 vCPUs (AMD EPYC, Intel Xeon).", "HSE06 single point (180 atoms): 2,008 s on 16 vCPUs (AMD EPYC)."]}